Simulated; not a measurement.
{"property": "capture of carriers at a defect's level", "host": "α-quartz SiO₂", "formula": "SiO2", "space_group": "P3_221", "defect": "N on a site of O next to an interstitial H", "symbol": "N_O–H_i", "level": "(+1/0)", "series": ["Capture at the levels of N_O–H_i in α-quartz SiO₂", "Capture at the (+1/0) level of N_O in α-quartz SiO₂, alone and with a neighbouring defect", "Capture at the (+1/0) level of H_i in α-quartz SiO₂, alone and with a neighbouring defect"], "method": "Every value is calculated by DFT, and not measured, in our plane-wave PAW DFT code. Each is under its method's name: the screened hybrid HSE06; DD-r²SCAN, which is r²SCAN with a share of 1/ε∞ = 0.417 of unscreened exact exchange; the middle-range hybrid HISS; or plain r²SCAN, whose gap is too narrow. The cell has 144 sites, on r²SCAN's lattice, with one mean-value k-point and smooth cutoffs centred on 510 eV (HSE06 and HISS) and 540 eV (DD-r²SCAN and r²SCAN). Each charge's start came from a search of many sites, shapes and spins in r²SCAN and HSE06, on an earlier build. HSE06 relaxed those starts. To find two states that a downhill path joins, one charge's structure is then given the other charge and relaxed. Each method relaxed both states at those spins, and followed each along the line through the minima, with closed shells kept unpolarised. Lower electronic states were searched for at both minima's structures, and not at the other points. The points take a looser SCF tolerance than the default, which moved a test's energy by under 0.2 meV. Where the carrier leaves its orbital on the defect, the difference of the two curves is extended as a straight line. Levels have Kumagai and Oba's correction (Phys. Rev. B 89, 195205), and count from that method's own band edges. The ions beyond the cell are added, as a second vibration that a point charge displaces, to the relaxation energies, Huang–Rhys factors, light, barriers and cross-sections. Cross-sections follow Alkauskas, Yan and Van de Walle (Phys. Rev. B 90, 075202), on each method's anharmonic curves. All take HSE06's electron–phonon coupling with the bands within 26 meV of the edge, uncorrected for the cell's charge, and a point charge's Sommerfeld factor at HSE06's harmonic mean mass. That analysis is by our own code. There is no spin–orbit coupling, dispersion term, vibrational entropy or narrowing of the gap by vibrations.", "lab_check": {"result": "This kind missed most of the marks that were set before it was compared with measurements. Only its levels passed. The figures are HSE06's, mostly for Si, Ge and GaN, and no gate oxide or silicon nitride was checked.", "levels": "Passed in HSE06 and DD-r²SCAN, and missed in the other two. 55 of 57 were found, and missed by 0.13 eV on average (10% of the gap), and by up to 0.67. DD-r²SCAN's missed by 0.13, HISS's by 0.18 and r²SCAN's by 0.28. Differences within a host missed by 0.14 eV, which is 90% of their mean size, though those over 0.2 eV had the right sign in 93% of pairs. The only three in oxides (Ga₂O₃ and ZnO) were all about 0.4 eV too shallow (34 to 71% of their depth). HSE06's gaps of GaN and AlN are 8% too narrow, and the other hybrids' 5 to 16% too wide. Oxides' gaps may be further off.", "relaxation_energies": "Missed. 20 were too large by 0.17 eV on average (53% of the measured mean), as an offset and not a factor, and the other hybrids' were larger still. In GaN about 0.07 eV of that comes from how the measured ones are defined. Changes within a host were good to 28%, and those over 0.1 eV had the right sign in 96% of pairs. Ten phonon energies were 37% too low, largely as they leave out the ions beyond the cell.", "light": "Missed. All 16 energies were too low, by 0.45 eV on average (17%; DD-r²SCAN's missed by 12% and HISS's by 11%) and by up to 1.3 in ZnO, though changes over 0.2 eV within a host all had the right sign. Ten widths in GaN were within 11% on average, but their order was unreliable.", "cross_sections": "Missed badly. 30 of 44 got a value. The 16 that release under three times their relaxation energy were off by a median factor of 10, and by up to 10⁵. The other 14 were off by a median factor of about 6,000, and by up to 10¹⁰ or more, nearly all too low, as were all 7 at attractive centres.", "barriers": "Missed. The cross-sections' own had a value for only 11, which missed by 0.02 eV on average, or as much as their size. Of the 16 classical barriers on the curves, 8 were under 0.1 eV, and the rest were 0.12 to 2.3 eV. So a high barrier or a small cross-section here doesn't show that the real capture is slow."}, "known_error": "A random sample, of 69 levels of 25 defects, was repeated in HSE06 in a cell about twice as large, at one k-point. In gaps over 2 eV the levels moved by 0.3% of the gap on average, the relaxation energies by 1.5% of their mean and the barriers by 5% of theirs. In narrower gaps those were 1.3%, 7% and 27%, the last mostly in a few cases. Cross-sections typically moved under twofold, but at worst by over 10⁵ (in Ge). By the later, fuller set of those repeats, about one in nine distances between the minima, and one in seven Huang–Rhys factors, moved by 10% or more. Searching 26 crossings in all coordinates changed their barriers by about 20% of their mean, and lowered 5 by over 0.1 eV. In a small cell, VASP's HSE06 repeated 172 sums of the two relaxation energies to 0.3% of their mean in the wider gaps, and to 0.5% in the narrower. In one more it ended in another electronic state, and was 55% higher. A barrier that rests on an extended curve is rough. Searching 61 defects again, with three times the random moves, found a lower state at 7 of their 183 stable charges (4%).", "definitions": "Q is the mass-weighted distance along the straight line from the higher charge's minimum (x = 0) to the lower's (x = 1). A charge's relaxation energy is its energy at the other's structure above its own minimum. Its phonon energy is from the cell's curvature along Q about that minimum, and its Huang–Rhys factor counts the phonons in its relaxation. A barrier on the curves is the least classical energy at which the two states meet, with the carrier at its band's edge. Tunnelling or a crossing off the line can make a real activation energy far lower, and a repulsive centre's field adds to it. Marcus's is (released − λ)²/4λ, for the mean relaxation energy λ, where the two are within twofold. A capture is inverted if it releases more than the final charge's relaxation energy. Light's energies are vertical ones, between the level and that band's edge. They're given where they lie in the gap and both charges keep the carrier on the defect, and don't show that it glows. A width is at half height, for a Gaussian. It takes one vibration along the line for all those in the cell, and so is narrower than they would give wherever soft and stiff ones both take part. A cross-section is for direct capture by many phonons alone, into one final structure, and is the coefficient over √(3kT/m), with the density-of-states mass. It leaves out capture through excited or hydrogen-like states, other vibrations, Auger capture and light, so a real one can be far larger. The carrier is taken to be in its band, though many oxides trap holes by themselves. A host's atom between the sites, with an empty site beside it, has sometimes just swung aside by about 1 Å, with its bonds whole. A small v is a vacancy.", "notes_with_values_in_HSE06_unless_they_name_another_method": ["Some of these results are doubtful; see the notes after them."], "band_gap_eV": {"HSE06": 7.82, "DD-r²SCAN": 10.58, "HISS": 8.97, "r²SCAN": 6.61}, "level_above_valence_band_eV": {"HSE06": 1.21, "DD-r²SCAN": 2.96, "HISS": 1.87, "r²SCAN": 0.47}, "distance_between_the_minima_u½Å": {"HSE06": 1.89, "DD-r²SCAN": 1.94, "HISS": 1.97, "r²SCAN": 1.74}, "longest_move_of_an_atom_Å": {"HSE06": 0.17, "DD-r²SCAN": 0.17, "HISS": 0.19, "r²SCAN": 0.16}, "part_of_each_relaxation_energy_from_ions_beyond_the_cell_eV": 0.33, "states": [{"charge": 1, "net_spin_μB": 1, "structure_in_HSE06": "One N lies 0.33 Å from a 2-fold site of O, with 1 H at 1.03 Å and 2 Si at 1.80 to 1.81 Å. One H lies between the sites, with 1 N at 1.03 Å, 1 O at 2.12 Å and 2 Si at 2.39 to 2.41 Å. Those two atoms are 1.03 Å apart.", "relaxation_is_a_rough_one_from_an_extended_curve_in": "r²SCAN", "relaxation_energy_eV": {"HSE06": 1.22, "DD-r²SCAN": 1.46, "HISS": 1.43, "r²SCAN": 1.03}, "phonon_energy_meV": {"HSE06": 46, "DD-r²SCAN": 48, "HISS": 47, "r²SCAN": 44}, "Huang_Rhys_factor": {"HSE06": 22.0, "DD-r²SCAN": 26.0, "HISS": 26.0, "r²SCAN": 19.0}}, {"charge": 0, "net_spin_μB": 0, "structure_in_HSE06": "One N lies on a 2-fold site of O, with 1 H at 1.01 Å and 2 Si at 1.69 Å. One H lies between the sites, with 1 N at 1.01 Å, 2 Si at 2.25 to 2.28 Å and 3 O at 2.31 to 2.63 Å. Those two atoms are 1.01 Å apart.", "relaxation_energy_eV": {"HSE06": 1.41, "DD-r²SCAN": 1.54, "HISS": 1.52, "r²SCAN": 1.27}, "phonon_energy_meV": {"HSE06": 53, "DD-r²SCAN": 55, "HISS": 53, "r²SCAN": 53}, "Huang_Rhys_factor": {"HSE06": 23.0, "DD-r²SCAN": 25.0, "HISS": 25.0, "r²SCAN": 20.0}}], "electron_capture": {"reaction": "N_O–H_i(+1) + e⁻ → N_O–H_i(0)", "centre": "attractive", "energy_released_eV": {"HSE06": 6.61, "DD-r²SCAN": 7.62, "HISS": 7.11, "r²SCAN": 6.14}, "barrier_on_the_curves_eV": {"HSE06": "over 2.5", "DD-r²SCAN": "over 2.5", "HISS": "over 2.5", "r²SCAN": "over 2.5"}, "Marcus's_barrier_eV": {"HSE06": "over 2.5", "DD-r²SCAN": "over 2.5", "HISS": "over 2.5", "r²SCAN": "over 2.5"}, "emitted_light_eV": {"HSE06": 5.2, "DD-r²SCAN": 6.08, "HISS": 5.58, "r²SCAN": 4.87}, "its_width_at_0_K_eV": {"HSE06": 0.73, "DD-r²SCAN": 0.75, "HISS": 0.74, "r²SCAN": 0.71}, "absorbed_light_that_frees_the_carrier_eV": {"DD-r²SCAN": 9.08, "HISS": 8.53}, "doubts_on_the_cross_section": "In HSE06 the capture releases over three times its relaxation energy, where one vibration gives far too little, and other routes usually take over. An attractive centre often captures much faster through its hydrogen-like states.", "direct_multiphonon_cross_section_at_300_K_cm²": {"HSE06": "under 1e-24", "DD-r²SCAN": "under 1e-24", "HISS": "under 1e-24", "r²SCAN": "under 1e-24"}, "in_HSE06": {"coupling_eV_per_u½Å": 0.039, "coupling_taken_at": "N_O–H_i(0)", "Sommerfeld_factor_at_300_K": 25.0}}, "hole_capture": {"reaction": "N_O–H_i(0) + h⁺ → N_O–H_i(+1)", "centre": "neutral", "energy_released_eV": {"HSE06": 1.21, "DD-r²SCAN": 2.96, "HISS": 1.87, "r²SCAN": 0.47}, "barrier_rests_on_an_extended_curve_in": "r²SCAN", "barrier_on_the_curves_eV": {"HSE06": 0.0, "HISS": 0.04, "r²SCAN": 0.08}, "Marcus's_barrier_eV": {"HSE06": 0.0, "DD-r²SCAN": 0.35, "HISS": 0.03, "r²SCAN": 0.1}, "emitted_light_eV": {"DD-r²SCAN": 1.5, "HISS": 0.44}, "its_width_at_0_K_eV": {"DD-r²SCAN": 0.73}, "absorbed_light_that_frees_the_carrier_eV": {"HSE06": 2.62, "DD-r²SCAN": 4.5, "HISS": 3.39, "r²SCAN": 1.74}, "direct_multiphonon_cross_section_at_300_K_cm²": {"HSE06": 5.7e-16, "DD-r²SCAN": 2.6e-19, "HISS": 2.6e-16, "r²SCAN": 4.1e-17}, "its_range_among_the_hybrids_in_decades": 3.3, "in_HSE06": {"coupling_eV_per_u½Å": 0.0062, "coupling_taken_at": "N_O–H_i(+1)", "Sommerfeld_factor_at_300_K": 1.0, "coefficient_at_300_K_cm³_per_s": 3.2e-09, "cross_section_cm²": {"150 K": 8.5e-16, "450 K": 4.3e-16}, "its_activation_energy_near_300_K_eV": -0.02}}, "agreement_between_methods": {"the_level_lies": {"in the gap's lower half": "HSE06, DD-r²SCAN, HISS and r²SCAN"}, "the_lower_barrier_on_the_curves_is": {"the hole's": "HSE06, DD-r²SCAN, HISS and r²SCAN"}, "the_electron's_capture_is": {"inverted": "HSE06, DD-r²SCAN, HISS and r²SCAN"}, "the_hole's_capture_is": {"not inverted": "HSE06 and r²SCAN", "inverted": "DD-r²SCAN and HISS"}, "range_of_λ_among_the_hybrids_as_percent_of_its_mean": 13}, "atoms_in_HSE06": {"orbital_that_takes_the_carrier": "By Löwdin's projections at x = 0.5 and one k-point, which can make like atoms differ, it has 76% on N1 (mostly p), and 0% on the half of the atoms that is furthest from the defect.", "bonds_and_near_distances_that_change_most_Å_from_+1_to_0": ["Si2–N1 1.810 → 1.693", "Si1–N1 1.805 → 1.690", "Si2–O3 1.583 → 1.619", "O4–Si1 1.581 → 1.616", "Si3–O2 1.633 → 1.604", "Si2–O1 1.590 → 1.618"], "columns": "atom | place at x = 0, in Å from the defect's middle | move to x = 1, in Å | moments at x = 0 and 1, in μB | Bader charges likewise", "nearest_atoms": ["N1 | -0.07 -0.51 0.03 | 0.07 -0.08 -0.10 | 0.75 0.00 | -1.36 -2.01", "H1 | 0.07 0.51 -0.03 | 0.05 -0.10 -0.10 | 0.03 0.00 | 0.49 0.43", "Si1 | -1.59 -1.02 -0.80 | 0.11 -0.01 0.05 | 0.04 0.00 | 3.32 3.32", "Si2 | 1.09 -1.33 1.15 | -0.05 0.04 -0.08 | 0.03 0.00 | 3.32 3.32", "O1 | 1.19 -0.24 2.31 | 0.00 -0.01 -0.01 | 0.02 0.00 | -1.66 -1.68", "O2 | -2.48 -1.53 0.42 | -0.02 -0.06 -0.04 | 0.03 0.00 | -1.65 -1.68", "O3 | 2.40 -1.56 0.29 | 0.10 -0.01 0.14 | 0.03 0.00 | -1.66 -1.68", "O4 | -1.27 -2.14 -1.87 | -0.11 -0.02 -0.03 | 0.02 0.00 | -1.66 -1.68", "Si3 | -3.96 -1.29 1.07 | 0.03 -0.02 -0.03 | 0.00 0.00 | 3.35 3.35"]}, "curves_in_HSE06": {"columns": "x | Q in u½Å | the cell's energy in eV above its own minimum, of N_O–H_i(+1) | of N_O–H_i(0). Brackets mark a point that the curve leaves out, as one charge's electrons are changing their state there or before it, and a dash one that wasn't obtained.", "points": ["-1.75 | -3.30 | 2.598 | 7.009", "-1.27 | -2.40 | 1.395 | 4.974", "-0.82 | -1.56 | 0.594 | 3.330", "-0.39 | -0.74 | 0.137 | 2.018", "0.00 | 0.00 | 0.000 | 1.080", "0.25 | 0.47 | 0.057 | 0.622", "0.50 | 0.94 | 0.228 | 0.283", "0.75 | 1.42 | 0.511 | 0.072", "1.00 | 1.89 | 0.892 | 0.000", "1.35 | 2.55 | (1.498) | 0.149", "1.70 | 3.20 | (2.106) | 0.610", "2.05 | 3.86 | – | 1.408", "2.41 | 4.54 | – | 2.606"]}, "host_crystal": {"primitive_cell_Å": ["4.9192 0.0000 0.0000", "-2.4596 4.2602 0.0000", "0.0000 0.0000 5.4160"], "supercell_matrix": [[-2, 1, 0], [-2, -3, 0], [2, 1, 2]], "nearest_image_Å": 13, "means_over_directions_in_r²SCAN": {"optical_permittivity": 2.4, "static_permittivity": 4.5, "mean_longitudinal_optical_phonon_meV": 124}, "masses_of_one_band_and_valley_in_HSE06": {"electron": {"density_of_states": 0.49, "harmonic_mean": 0.49}, "hole": {"density_of_states": 4.2, "harmonic_mean": 3.0}}}, "notes_on_the_results": {"notes_with_values_in_HSE06_unless_they_name_another_method": ["A level that involves a strongly relaxed state can depend on the cell. "]}, "run_times": ["HSE06 relaxation and search for lower electronic states in our DFT code, 3 runs (145 atoms): 17 to 19 s each on one H100.", "HSE06 in our DFT code: both charges' relaxations, the points of both curves, and the searches for lower electronic states (145 atoms): 113 s on one H100.", "HSE06 relaxation of the perfect supercell, and band edges in the primitive cell, in our DFT code (144 atoms): 15 s on one H200.", "HSE06 electron–phonon couplings with the band edges in our DFT code (145 atoms): 129 s on one H100.", "DD-r²SCAN in our DFT code: both charges' relaxations, the points of both curves, and the searches for lower electronic states (145 atoms): 205 s on one H100.", "DD-r²SCAN relaxation of the perfect supercell, and band edges in the primitive cell, in our DFT code (144 atoms): 14 s on one H200.", "HISS in our DFT code: both charges' relaxations, the points of both curves, and the searches for lower electronic states (145 atoms): 161 s on one H100.", "HISS relaxation of the perfect supercell, and band edges in the primitive cell, in our DFT code (144 atoms): 24 s on one H200.", "r²SCAN in our DFT code: both charges' relaxations, the points of both curves, and the searches for lower electronic states (145 atoms): 562 s on 32 vCPUs (AMD EPYC 9755).", "r²SCAN relaxation of the perfect supercell, and band edges in the primitive cell, in our DFT code (144 atoms): 10 s on 32 vCPUs (AMD EPYC)."]}